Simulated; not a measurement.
{"formula": "K4Fe4(PO4)5", "space_group": "Cc", "property": "magnetic ground state among collinear orders", "method": {"name": "r²SCAN+U (U = 2.5 eV on Fe)", "program": "dft", "known_error": "On oxides and halides with a U in our tests, it told rightly whether a magnet has a net moment or is an antiferromagnet in 158 of 184, missed measured ordered moments by 0.3 μB on average, and gave an order to 10 of 11 that really have none. Its competing phases and elements may have used any of our builds. Put on one zero, their energies agreed within 0.13 meV per atom in nine of ten, but about one magnetic run in fifty ended in another state."}, "notes": ["The moments are spins alone, and a site's is that within a sphere whose radius is about 0.4 of its atom's shortest bond.", "A label such as Fe1 counts that element's sites, in the structure's order.", "In our tests on oxides, the gap in r²SCAN with a U missed measured ones by 0.5 eV on average, and was about as often too wide as too narrow.", "With a U, an order of the d orbitals can distort a crystal far more than it really does."], "caution": "Some of these results are doubtful; see the notes after them.", "values": {"magnetic_order": "antiferromagnetic", "kind_of_order_is_decided_in_this_method": true, "net_moment_μB_per_formula_unit": 0.0, "site_moments_μB": {"Fe1": [3.4, -3.4], "Fe3": [3.94, -3.94], "Fe4": [3.95, -3.95], "Fe2": [3.93, -3.93], "O16": [0.08, -0.08], "O18": [0.07, -0.07], "O13": [0.06, -0.06], "O17": [0.1, -0.1], "O7": [0.04, -0.04], "O12": [0.09, -0.09], "O2": [0.09, -0.09], "O19": [0.07, -0.07], "O3": [0.07, -0.07], "O10": [0.06, -0.06], "O15": [0.09, -0.09], "O8": [0.09, -0.09], "O14": [0.03, -0.03], "O1": [0.09, -0.09], "O20": [0.08, -0.08], "O5": [0.09, -0.09], "O9": [0.1, -0.1]}, "list_of_orders_from_another_structure_or_filling": [{"order": "spins opposed in half of the Fe–Fe pairs at 3.97 Å, half at 5.79 Å and half at 6.02 Å", "energy_meV_per_magnetic_atom": -7.5}, {"order": "spins opposed in 1/4 of the Fe–Fe pairs at 3.97 Å, 1/4 at 5.79 Å and 3/4 at 6.02 Å", "energy_meV_per_magnetic_atom": -7.4}, {"order": "spins opposed in 1/4 of the Fe–Fe pairs at 3.97 Å, 3/4 at 5.79 Å and 3/4 at 6.02 Å", "energy_meV_per_magnetic_atom": -7.2}, {"order": "spins opposed in half of the Fe–Fe pairs at 3.97 Å, half at 5.79 Å and all at 6.02 Å", "energy_meV_per_magnetic_atom": -6.9}, {"order": "the ground state's order (spins opposed in half of the Fe–Fe pairs at 3.97 Å, all at 5.79 Å and half at 6.02 Å)", "energy_meV_per_magnetic_atom": -6.5}, {"order": "spins opposed in all of the Fe–Fe pairs at 3.97 Å, half at 5.79 Å and all at 6.02 Å", "energy_meV_per_magnetic_atom": -5.4}, {"order": "parallel spins", "energy_meV_per_magnetic_atom": 0}]}, "structure": {"cell": {"a": 13.766, "b": 13.724, "c": 9.572, "beta": 90.54}, "sites": [["K", "4a", 0, 0.049, 0], ["K", "4a", 0.0658, 0.3822, 0.0954], ["K", "4a", 0.1625, 0.3766, 0.5899], ["K", "4a", 0.2315, 0.0507, 0.5196], ["Fe", "4a", 0.2343, 0.19, 0.8448], ["Fe", "4a", 0.3029, 0.383, 0.2585], ["Fe", "4a", 0.4243, 0.1178, 0.2656], ["Fe", "4a", 0.4926, 0.3093, 0.8406], ["P", "4a", 0.0243, 0.1633, 0.6839], ["P", "4a", 0.1978, 0.1663, 0.1898], ["P", "4a", 0.2742, 0.4138, 0.9159], ["P", "4a", 0.366, 0.2514, 0.5488], ["P", "4a", 0.4462, 0.0818, 0.9205], ["O", "4a", 0, 0.2696, 0.7221], ["O", "4a", 0.0067, 0.3277, 0.3787], ["O", "4a", 0.0466, 0.1556, 0.5276], ["O", "4a", 0.1101, 0.1245, 0.7669], ["O", "4a", 0.1117, 0.1301, 0.2787], ["O", "4a", 0.1729, 0.1497, 0.0377], ["O", "4a", 0.2055, 0.3312, 0.8752], ["O", "4a", 0.2174, 0.2745, 0.2243], ["O", "4a", 0.2404, 0.4946, 0.3343], ["O", "4a", 0.2641, 0.4385, 0.0715], ["O", "4a", 0.2786, 0.2227, 0.6354], ["O", "4a", 0.2876, 0.1047, 0.2325], ["O", "4a", 0.3393, 0.3375, 0.4515], ["O", "4a", 0.3401, 0.093, 0.8791], ["O", "4a", 0.3805, 0.3901, 0.8793], ["O", "4a", 0.3996, 0.1631, 0.4611], ["O", "4a", 0.4358, 0.4028, 0.2154], ["O", "4a", 0.4526, 0.2838, 0.6427], ["O", "4a", 0.4603, 0.0622, 0.0774], ["O", "4a", 0.4917, 0.0058, 0.3422]], "relaxed_in": "r²SCAN+U (U = 2.5 eV on Fe)", "starting_structure": "a calculated one from the Materials Project"}, "ground_state": {"method": "r²SCAN+U", "program": "dft", "energy_above_hull_meV_per_atom": 0}, "notes_on_the_results": {"notes": ["By their coarse meshes of k-points, the list's energies can be several meV off.", "The runs in the list of orders had another structure, spin state or filling of the orbitals than the ground state, so their energies don't measure the coupling of its spins.", "The crystal's relaxation began in space group P-42_1c with 66 atoms in the primitive cell, and didn't keep that symmetry.", "Spins are parallel out to 3.92 Å, and opposed in all of the Fe2–Fe3 pairs at 4.00 Å and in all of the Fe1–Fe2 pairs at 4.85 Å.", "This is the lowest state found from 35 collinear starts. The list's distances and energies, per Fe, are from rougher runs with fewer k-points, on the structure to which parallel spins first relaxed. With the two compared states relaxed and with the full k-points, this state lies 13.1 meV per Fe below parallel spins. The order that is lowest in the list ends 10.1 meV per Fe above this one. The list leaves out further states, from −6.5 up.", "Parallel spins gain 60 meV per Fe by a distortion that changes the crystal's symmetry, to which an opposed order led, and the comparison allows for that.", "The electrons with a U may settle in several states, and this is the lowest that a search found in this cell. The orbitals with a U have less symmetry than the starting structure, and the atoms were free to follow."]}}